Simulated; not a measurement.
{"material": "amorphous La₀.₆Mg₀.₄O₁.₃ on 4H-SiC", "family": "amorphous insulators on GaN and silicon carbide", "design": {"channel": "4H-SiC", "host": "La", "guest": "Mg", "share": 0.4, "nitrogen": 0}, "what": "one periodic stack of amorphous La₀.₆Mg₀.₄O₁.₃ and 4H-SiC(0001), with two interfaces", "formula": "La24Mg16C120H24O64Si120", "method": "Quenched from the melt with the learned potential PET-MAD, and partly relaxed in r²SCAN with the channel's inner planes held. The barriers use this stack's line-up, HSE06 edges for the channel, and dielectric-dependent PBE0 edges for the vibrating glass. The channel is two mirrored halves, whose backs are capped with hydrogen and face each other across a gap.", "check_against_measurements": {"summary": "Barriers for holes were compared with 18 photoemission values from three groups, mostly of simple oxides on GaN. A change of insulator within one group's values was 0.63 eV off, against 1.03 eV for predicting no change, but among the metal oxides alone it was hardly better than predicting no change. Barriers for electrons failed the same check (1.6 eV off, no better than no change), and oxynitrides, the interface's own dipole and the other properties are unchecked.", "properties": {"barrier for holes": {"bar": "missed, with an error in a change of 0.63 eV, where 0.5 was allowed and predicting no change gives 1.03", "least_change_taken_as_resolved": "0.65 eV"}}, "failed": {"barrier for electrons": "an error in a change of 1.63 eV, against a bar of 0.50 and 1.60 for predicting no change"}}, "known_limit": "Against 12 measured cases on GaN and SiC, ten of this method's conduction edges were within about 0.8 eV, as often high as low. MgO's was about 3 eV too low, and that of an oxide of Al and Ti 1.5 eV too high. So a change in the barrier for electrons between insulators was no better than predicting none.", "caveats": ["By our own rule, a cell is partly crystallised if its cations' strongest Bragg peak is over half a perfect crystal's. Glassy ones have 0.15 to 0.4 of it, and some lie between.", "The hybrid's gaps of these glasses can miss those of real films by about 2 eV either way. Silica's is 9.9 eV against a measured 8.9 (Afanas'ev and Stesmans, 2000), and MgO's barriers on GaN are 2.3 eV for holes and 0.1 for electrons, against a measured 1.2 and 2.8 (Supardan and colleagues, 2019)."], "quench_ps": 13.8, "partly_crystallised": false, "strongest_bragg_peak_of_the_cations": 0.258, "barriers_ev": {"electrons": 0.637, "holes": 1.544}, "r2scan_gap_at_one_k_point_ev": 1.662, "largest_force_left_ev_angstrom": 0.15, "structure_from_learned_potential": {"lattice_angstrom": [[9.228, 5.328, 0.0], [-9.228, 5.328, 0.0], [0.0, 0.0, 45.933]], "sites_fractional": [["Si", 0.9966, 0.4983, 0.5977], ["Si", 0.1674, 0.8335, 0.5989], ["Si", 0.0024, 0.0065, 0.5972], ["Si", 0.1658, 0.3347, 0.5966], ["Si", 0.3344, 0.6665, 0.5987], ["Si", 0.3375, 0.1666, 0.5975], ["Si", 0.5017, 0.5007, 0.5993], ["Si", 0.6691, 0.8353, 0.5969], ["Si", 0.5032, 0.9982, 0.5967], ["Si", 0.6659, 0.3327, 0.5932], ["Si", 0.8304, 0.6666, 0.5969], ["Si", 0.8349, 0.1709, 0.596], ["C", 0.1663, 0.6664, 0.5845], ["C", 0.3346, 0.9985, 0.5838], ["C", 0.1706, 0.1689, 0.5832], ["C", 0.3353, 0.5008, 0.5841], ["C", 0.5001, 0.8318, 0.583], ["C", 0.4993, 0.3349, 0.5829], ["C", 0.6654, 0.6662, 0.5833], ["C", 0.8351, 0.0031, 0.5827], ["C", 0.6663, 0.1658, 0.5821], ["C", 0.8337, 0.5019, 0.5824], ["C", 0.0006, 0.8353, 0.5844], ["C", 0.0006, 0.3357, 0.5823], ["Si", 0.1667, 0.6667, 0.5428], ["Si", 0.3331, 0.9992, 0.5424], ["Si", 0.1674, 0.1671, 0.5421], ["Si", 0.3341, 0.5005, 0.5426], ["Si", 0.4995, 0.8326, 0.5421], ["Si", 0.4997, 0.3339, 0.5418], ["Si", 0.6659, 0.6662, 0.5422], ["Si", 0.8337, 0.0004, 0.5419], ["Si", 0.6664, 0.1664, 0.5413], ["Si", 0.8333, 0.5003, 0.5415], ["Si", 0.0002, 0.8337, 0.5426], ["Si", 0.0004, 0.334, 0.5417], ["C", 0.1667, 0.5, 0.5282], ["C", 0.3333, 0.8333, 0.5282], ["C", 0.1667, 1.0, 0.5282], ["C", 0.3333, 0.3333, 0.5282], ["C", 0.5, 0.6667, 0.5282], ["C", 0.5, 0.1667, 0.5282], ["C", 0.6667, 0.5, 0.5282], ["C", 0.8333, 0.8333, 0.5282], ["C", 0.6667, 1.0, 0.5282], ["C", 0.8333, 0.3333, 0.5282], ["C", 0.0, 0.6667, 0.5282], ["C", 0.0, 0.1667, 0.5282], ["Si", 0.1667, 0.5, 0.487], ["Si", 0.3333, 0.8333, 0.487], ["Si", 0.1667, 1.0, 0.487], ["Si", 0.3333, 0.3333, 0.487], ["Si", 0.5, 0.6667, 0.487], ["Si", 0.5, 0.1667, 0.487], ["Si", 0.6667, 0.5, 0.487], ["Si", 0.8333, 0.8333, 0.487], ["Si", 0.6667, 1.0, 0.487], ["Si", 0.8333, 0.3333, 0.487], ["Si", 0.0, 0.6667, 0.487], ["Si", 0.0, 0.1667, 0.487], ["C", 0.1667, 0.6667, 0.4732], ["C", 0.3333, 0.0, 0.4732], ["C", 0.1667, 0.1667, 0.4732], ["C", 0.3333, 0.5, 0.4732], ["C", 0.5, 0.8333, 0.4732], ["C", 0.5, 0.3333, 0.4732], ["C", 0.6667, 0.6667, 0.4732], ["C", 0.8333, 0.0, 0.4732], ["C", 0.6667, 0.1667, 0.4732], ["C", 0.8333, 0.5, 0.4732], ["C", 0.0, 0.8333, 0.4732], ["C", 0.0, 0.3333, 0.4732], ["Si", 0.1667, 0.6667, 0.4322], ["Si", 0.3333, 0.0, 0.4322], ["Si", 0.1667, 0.1667, 0.4322], ["Si", 0.3333, 0.5, 0.4322], ["Si", 0.5, 0.8333, 0.4322], ["Si", 0.5, 0.3333, 0.4322], ["Si", 0.6667, 0.6667, 0.4322], ["Si", 0.8333, 0.0, 0.4322], ["Si", 0.6667, 0.1667, 0.4322], ["Si", 0.8333, 0.5, 0.4322], ["Si", 0.0, 0.8333, 0.4322], ["Si", 0.0, 0.3333, 0.4322], ["C", 1.0, 0.5, 0.4186], ["C", 0.1667, 0.8333, 0.4186], ["C", 0.0, 0.0, 0.4186], ["C", 0.1667, 0.3333, 0.4186], ["C", 0.3333, 0.6667, 0.4186], ["C", 0.3333, 0.1667, 0.4186], ["C", 0.5, 0.5, 0.4186], ["C", 0.6667, 0.8333, 0.4186], ["C", 0.5, 1.0, 0.4186], ["C", 0.6667, 0.3333, 0.4186], ["C", 0.8333, 0.6667, 0.4186], ["C", 0.8333, 0.1667, 0.4186], ["Si", 1.0, 0.5, 0.3773], ["Si", 0.1667, 0.8333, 0.3773], ["Si", 0.0, 0.0, 0.3773], ["Si", 0.1667, 0.3333, 0.3773], ["Si", 0.3333, 0.6667, 0.3773], ["Si", 0.3333, 0.1667, 0.3773], ["Si", 0.5, 0.5, 0.3773], ["Si", 0.6667, 0.8333, 0.3773], ["Si", 0.5, 1.0, 0.3773], ["Si", 0.6667, 0.3333, 0.3773], ["Si", 0.8333, 0.6667, 0.3773], ["Si", 0.8333, 0.1667, 0.3773], ["C", 0.1667, 0.6667, 0.3636], ["C", 0.3333, 0.0, 0.3636], ["C", 0.1667, 0.1667, 0.3636], ["C", 0.3333, 0.5, 0.3636], ["C", 0.5, 0.8333, 0.3636], ["C", 0.5, 0.3333, 0.3636], ["C", 0.6667, 0.6667, 0.3636], ["C", 0.8333, 0.0, 0.3636], ["C", 0.6667, 0.1667, 0.3636], ["C", 0.8333, 0.5, 0.3636], ["C", 0.0, 0.8333, 0.3636], ["C", 0.0, 0.3333, 0.3636], ["H", 0.1667, 0.6667, 0.3403], ["H", 0.3333, 0.0, 0.3403], ["H", 0.1667, 0.1667, 0.3403], ["H", 0.3333, 0.5, 0.3403], ["H", 0.5, 0.8333, 0.3403], ["H", 0.5, 0.3333, 0.3403], ["H", 0.6667, 0.6667, 0.3403], ["H", 0.8333, 0.0, 0.3403], ["H", 0.6667, 0.1667, 0.3403], ["H", 0.8333, 0.5, 0.3403], ["H", 0.0, 0.8333, 0.3403], ["H", 0.0, 0.3333, 0.3403], ["Si", 0.0005, 0.5003, 0.9987], ["Si", 0.1679, 0.8363, 0.9995], ["Si", 0.0031, 0.0039, 0.9992], ["Si", 0.1695, 0.336, 0.9999], ["Si", 0.3321, 0.6674, 0.0005], ["Si", 0.3344, 0.1667, 0.0008], ["Si", 0.5029, 0.4986, 0.9992], ["Si", 0.6652, 0.8314, 0.9991], ["Si", 0.4999, 0.9992, 0.0005], ["Si", 0.6637, 0.3286, 0.999], ["Si", 0.8347, 0.6686, 0.9991], ["Si", 0.8344, 0.1679, 0.0], ["C", 0.1645, 0.6673, 0.0136], ["C", 0.3338, 0.9999, 0.0142], ["C", 0.1678, 0.1689, 0.0141], ["C", 0.3359, 0.501, 0.0136], ["C", 0.5003, 0.8326, 0.0141], ["C", 0.5011, 0.3329, 0.014], ["C", 0.6672, 0.667, 0.0134], ["C", 0.8334, 0.9995, 0.013], ["C", 0.6676, 0.1662, 0.0141], ["C", 0.8327, 0.4985, 0.0125], ["C", 0.0017, 0.8365, 0.0135], ["C", 0.0013, 0.3349, 0.0135], ["Si", 0.1659, 0.6667, 0.0545], ["Si", 0.3333, 0.9998, 0.0549], ["Si", 0.1667, 0.167, 0.0548], ["Si", 0.334, 0.5001, 0.0545], ["Si", 0.5003, 0.8332, 0.0548], ["Si", 0.5004, 0.3334, 0.0547], ["Si", 0.6672, 0.6668, 0.0544], ["Si", 0.8332, 0.9996, 0.0543], ["Si", 0.6669, 0.1668, 0.0547], ["Si", 0.8332, 0.5002, 0.054], ["Si", 0.9997, 0.8334, 0.0544], ["Si", 0.0002, 0.3338, 0.0545], ["C", 0.1667, 0.5, 0.0684], ["C", 0.3333, 0.8333, 0.0684], ["C", 0.1667, 1.0, 0.0684], ["C", 0.3333, 0.3333, 0.0684], ["C", 0.5, 0.6667, 0.0684], ["C", 0.5, 0.1667, 0.0684], ["C", 0.6667, 0.5, 0.0684], ["C", 0.8333, 0.8333, 0.0684], ["C", 0.6667, 1.0, 0.0684], ["C", 0.8333, 0.3333, 0.0684], ["C", 0.0, 0.6667, 0.0684], ["C", 0.0, 0.1667, 0.0684], ["Si", 0.1667, 0.5, 0.1096], ["Si", 0.3333, 0.8333, 0.1096], ["Si", 0.1667, 1.0, 0.1096], ["Si", 0.3333, 0.3333, 0.1096], ["Si", 0.5, 0.6667, 0.1096], ["Si", 0.5, 0.1667, 0.1096], ["Si", 0.6667, 0.5, 0.1096], ["Si", 0.8333, 0.8333, 0.1096], ["Si", 0.6667, 1.0, 0.1096], ["Si", 0.8333, 0.3333, 0.1096], ["Si", 0.0, 0.6667, 0.1096], ["Si", 0.0, 0.1667, 0.1096], ["C", 0.1667, 0.6667, 0.1234], ["C", 0.3333, 0.0, 0.1234], ["C", 0.1667, 0.1667, 0.1234], ["C", 0.3333, 0.5, 0.1234], ["C", 0.5, 0.8333, 0.1234], ["C", 0.5, 0.3333, 0.1234], ["C", 0.6667, 0.6667, 0.1234], ["C", 0.8333, 0.0, 0.1234], ["C", 0.6667, 0.1667, 0.1234], ["C", 0.8333, 0.5, 0.1234], ["C", 0.0, 0.8333, 0.1234], ["C", 0.0, 0.3333, 0.1234], ["Si", 0.1667, 0.6667, 0.1645], ["Si", 0.3333, 0.0, 0.1645], ["Si", 0.1667, 0.1667, 0.1645], ["Si", 0.3333, 0.5, 0.1645], ["Si", 0.5, 0.8333, 0.1645], ["Si", 0.5, 0.3333, 0.1645], ["Si", 0.6667, 0.6667, 0.1645], ["Si", 0.8333, 0.0, 0.1645], ["Si", 0.6667, 0.1667, 0.1645], ["Si", 0.8333, 0.5, 0.1645], ["Si", 0.0, 0.8333, 0.1645], ["Si", 0.0, 0.3333, 0.1645], ["C", 1.0, 0.5, 0.178], ["C", 0.1667, 0.8333, 0.178], ["C", 0.0, 0.0, 0.178], ["C", 0.1667, 0.3333, 0.178], ["C", 0.3333, 0.6667, 0.178], ["C", 0.3333, 0.1667, 0.178], ["C", 0.5, 0.5, 0.178], ["C", 0.6667, 0.8333, 0.178], ["C", 0.5, 1.0, 0.178], ["C", 0.6667, 0.3333, 0.178], ["C", 0.8333, 0.6667, 0.178], ["C", 0.8333, 0.1667, 0.178], ["Si", 1.0, 0.5, 0.2193], ["Si", 0.1667, 0.8333, 0.2193], ["Si", 0.0, 0.0, 0.2193], ["Si", 0.1667, 0.3333, 0.2193], ["Si", 0.3333, 0.6667, 0.2193], ["Si", 0.3333, 0.1667, 0.2193], ["Si", 0.5, 0.5, 0.2193], ["Si", 0.6667, 0.8333, 0.2193], ["Si", 0.5, 1.0, 0.2193], ["Si", 0.6667, 0.3333, 0.2193], ["Si", 0.8333, 0.6667, 0.2193], ["Si", 0.8333, 0.1667, 0.2193], ["C", 0.1667, 0.6667, 0.233], ["C", 0.3333, 0.0, 0.233], ["C", 0.1667, 0.1667, 0.233], ["C", 0.3333, 0.5, 0.233], ["C", 0.5, 0.8333, 0.233], ["C", 0.5, 0.3333, 0.233], ["C", 0.6667, 0.6667, 0.233], ["C", 0.8333, 0.0, 0.233], ["C", 0.6667, 0.1667, 0.233], ["C", 0.8333, 0.5, 0.233], ["C", 0.0, 0.8333, 0.233], ["C", 0.0, 0.3333, 0.233], ["H", 0.1667, 0.6667, 0.2563], ["H", 0.3333, 0.0, 0.2563], ["H", 0.1667, 0.1667, 0.2563], ["H", 0.3333, 0.5, 0.2563], ["H", 0.5, 0.8333, 0.2563], ["H", 0.5, 0.3333, 0.2563], ["H", 0.6667, 0.6667, 0.2563], ["H", 0.8333, 0.0, 0.2563], ["H", 0.6667, 0.1667, 0.2563], ["H", 0.8333, 0.5, 0.2563], ["H", 0.0, 0.8333, 0.2563], ["H", 0.0, 0.3333, 0.2563], ["O", 0.7895, 0.3354, 0.7493], ["La", 0.297, 0.3088, 0.6661], ["O", 0.2929, 0.9335, 0.8868], ["O", 0.5599, 0.9481, 0.7806], ["Mg", 0.6882, 0.0745, 0.6588], ["O", 0.0816, 0.0824, 0.8101], ["O", 0.8488, 0.0452, 0.8552], ["O", 0.0697, 0.3002, 0.6866], ["O", 0.5196, 0.0, 0.6321], ["O", 0.5996, 0.0055, 0.9085], ["O", 0.8212, 0.6564, 0.6323], ["O", 0.5141, 0.419, 0.7827], ["O", 0.9762, 0.4891, 0.6328], ["Mg", 0.0051, 0.8512, 0.9415], ["La", 0.8558, 0.083, 0.8032], ["Mg", 0.6553, 0.8452, 0.7645], ["O", 0.428, 0.1214, 0.7414], ["O", 0.131, 0.814, 0.7552], ["La", 0.7345, 0.1866, 0.8686], ["O", 0.3548, 0.1709, 0.6327], ["O", 0.353, 0.7932, 0.6926], ["La", 0.0597, 0.8445, 0.8036], ["O", 0.5039, 0.4933, 0.6351], ["O", 0.0078, 0.0237, 0.6326], ["La", 0.5265, 0.1572, 0.7908], ["O", 0.6121, 0.7521, 0.7266], ["Mg", 0.4387, 0.8571, 0.8852], ["O", 0.5261, 0.9884, 0.8482], ["O", 0.2227, 0.2792, 0.7472], ["O", 0.8363, 0.1695, 0.9644], ["O", 0.6547, 0.3173, 0.9639], ["La", 0.5289, 0.7279, 0.6706], ["O", 0.6453, 0.4503, 0.7082], ["Mg", 0.1906, 0.1885, 0.9441], ["La", 0.4545, 0.78, 0.8177], ["O", 0.3767, 0.6183, 0.7746], ["O", 0.7963, 0.0031, 0.6813], ["Mg", 0.8074, 0.9155, 0.7166], ["Mg", 0.6725, 0.0065, 0.9461], ["La", 1.0, 0.2901, 0.7348], ["O", 0.5055, 0.0013, 0.9655], ["O", 0.743, 0.2357, 0.8144], ["O", 0.9194, 0.4422, 0.8609], ["La", 0.7335, 0.4357, 0.6596], ["La", 0.2538, 0.3293, 0.7987], ["O", 0.1667, 0.3345, 0.9642], ["Mg", 0.617, 0.2568, 0.7218], ["La", 0.4716, 0.4959, 0.7371], ["O", 0.3222, 0.6669, 0.9656], ["La", 0.0851, 0.1355, 0.8738], ["O", 0.2447, 0.3754, 0.85], ["O", 0.1524, 0.3299, 0.6319], ["O", 0.9969, 0.6813, 0.9192], ["O", 0.8339, 0.1824, 0.6311], ["La", 0.313, 0.7544, 0.7434], ["O", 0.6411, 0.6012, 0.9046], ["O", 0.8555, 0.0247, 0.7531], ["La", 0.474, 0.3792, 0.8689], ["O", 0.1006, 0.5485, 0.7274], ["Mg", 0.9654, 0.1564, 0.6559], ["O", 0.3319, 0.1649, 0.9657], ["O", 0.4983, 0.7216, 0.8667], ["Mg", 0.163, 0.6779, 0.9416], ["Mg", 0.8586, 0.5585, 0.8412], ["O", 0.3692, 0.5159, 0.6927], ["O", 0.0246, 0.2956, 0.9028], ["O", 0.513, 0.5016, 0.9641], ["Mg", 0.3555, 0.0073, 0.8478], ["O", 0.8706, 0.5792, 0.797], ["La", 0.4722, 0.6402, 0.9313], ["O", 0.9447, 0.6018, 0.6835], ["O", 0.9732, 0.7667, 0.8507], ["O", 0.7, 0.7854, 0.803], ["O", 0.1658, 0.8399, 0.964], ["O", 0.673, 0.5517, 0.8438], ["Mg", 0.0802, 0.817, 0.887], ["O", 0.6734, 0.839, 0.6317], ["La", 0.7574, 0.5021, 0.9301], ["Mg", 0.8788, 0.3951, 0.7893], ["O", 0.9929, 0.9315, 0.9024], ["O", 0.0031, 0.4957, 0.9628], ["O", 0.3357, 0.6639, 0.6343], ["O", 0.9399, 0.8399, 0.7147], ["O", 0.4047, 0.1967, 0.8335], ["La", 0.1438, 0.4998, 0.8737], ["O", 0.6147, 0.3005, 0.8974], ["O", 0.6558, 0.8305, 0.9634], ["O", 0.6215, 0.1871, 0.6818], ["O", 0.2918, 0.2282, 0.9064], ["La", 0.9781, 0.8397, 0.6647], ["O", 0.0186, 0.0138, 0.9638], ["O", 0.0247, 0.3261, 0.788], ["O", 0.2034, 0.0615, 0.6869], ["La", 0.1736, 0.0418, 0.7354], ["Mg", 0.0002, 0.3247, 0.9441], ["La", 0.3692, 0.9986, 0.6684], ["O", 0.2753, 0.8681, 0.8152], ["La", 0.4405, 0.1102, 0.9266], ["O", 0.2811, 0.67, 0.9082], ["Mg", 0.675, 0.5831, 0.802], ["La", 0.9087, 0.6057, 0.7323], ["O", 0.1703, 0.8394, 0.6348], ["La", 0.1418, 0.5496, 0.6716], ["La", 0.7466, 0.7813, 0.8669]]}, "structure_after_r2scan": {"lattice_angstrom": [[9.228, 5.328, 0.0], [-9.228, 5.328, 0.0], [0.0, 0.0, 45.933]], "sites_fractional": [["Si", 0.9961, 0.4962, 0.5975], ["Si", 0.165, 0.8317, 0.5989], ["Si", 0.0003, 0.005, 0.597], ["Si", 0.1647, 0.3333, 0.5963], ["Si", 0.3321, 0.6646, 0.5984], ["Si", 0.3347, 0.1641, 0.5974], ["Si", 0.5009, 0.5011, 0.5991], ["Si", 0.6671, 0.8332, 0.5967], ["Si", 0.499, 0.9946, 0.5969], ["Si", 0.6648, 0.3314, 0.587], ["Si", 0.8286, 0.6671, 0.5966], ["Si", 0.8347, 0.1694, 0.5958], ["C", 0.1643, 0.6651, 0.5844], ["C", 0.3327, 0.9972, 0.5838], ["C", 0.1694, 0.1676, 0.5831], ["C", 0.3342, 0.4996, 0.5839], ["C", 0.4984, 0.8305, 0.583], ["C", 0.4984, 0.3335, 0.583], ["C", 0.6641, 0.6651, 0.5829], ["C", 0.8332, 0.0017, 0.5827], ["C", 0.6646, 0.1639, 0.5823], ["C", 0.8321, 0.5005, 0.5825], ["C", 0.999, 0.8341, 0.5843], ["C", 0.9994, 0.3341, 0.5821], ["Si", 0.1668, 0.6664, 0.5429], ["Si", 0.3322, 0.9983, 0.5425], ["Si", 0.1669, 0.1663, 0.5422], ["Si", 0.334, 0.5007, 0.5427], ["Si", 0.4988, 0.832, 0.5423], ["Si", 0.4988, 0.3337, 0.5411], ["Si", 0.6656, 0.6665, 0.5422], ["Si", 0.8338, 0.0003, 0.542], ["Si", 0.6661, 0.1651, 0.5407], ["Si", 0.8339, 0.5009, 0.5409], ["Si", 0.9999, 0.834, 0.5427], ["Si", 0.0007, 0.3337, 0.5417], ["C", 0.1667, 0.5, 0.5282], ["C", 0.3333, 0.8333, 0.5282], ["C", 0.1667, 1.0, 0.5282], ["C", 0.3333, 0.3333, 0.5282], ["C", 0.5, 0.6667, 0.5282], ["C", 0.5, 0.1667, 0.5282], ["C", 0.6667, 0.5, 0.5282], ["C", 0.8333, 0.8333, 0.5282], ["C", 0.6667, 1.0, 0.5282], ["C", 0.8333, 0.3333, 0.5282], ["C", 0.0, 0.6667, 0.5282], ["C", 0.0, 0.1667, 0.5282], ["Si", 0.1667, 0.5, 0.487], ["Si", 0.3333, 0.8333, 0.487], ["Si", 0.1667, 1.0, 0.487], ["Si", 0.3333, 0.3333, 0.487], ["Si", 0.5, 0.6667, 0.487], ["Si", 0.5, 0.1667, 0.487], ["Si", 0.6667, 0.5, 0.487], ["Si", 0.8333, 0.8333, 0.487], ["Si", 0.6667, 1.0, 0.487], ["Si", 0.8333, 0.3333, 0.487], ["Si", 0.0, 0.6667, 0.487], ["Si", 0.0, 0.1667, 0.487], ["C", 0.1667, 0.6667, 0.4732], ["C", 0.3333, 0.0, 0.4732], ["C", 0.1667, 0.1667, 0.4732], ["C", 0.3333, 0.5, 0.4732], ["C", 0.5, 0.8333, 0.4732], ["C", 0.5, 0.3333, 0.4732], ["C", 0.6667, 0.6667, 0.4732], ["C", 0.8333, 0.0, 0.4732], ["C", 0.6667, 0.1667, 0.4732], ["C", 0.8333, 0.5, 0.4732], ["C", 0.0, 0.8333, 0.4732], ["C", 0.0, 0.3333, 0.4732], ["Si", 0.1667, 0.6667, 0.4322], ["Si", 0.3333, 0.0, 0.4322], ["Si", 0.1667, 0.1667, 0.4322], ["Si", 0.3333, 0.5, 0.4322], ["Si", 0.5, 0.8333, 0.4322], ["Si", 0.5, 0.3333, 0.4322], ["Si", 0.6667, 0.6667, 0.4322], ["Si", 0.8333, 0.0, 0.4322], ["Si", 0.6667, 0.1667, 0.4322], ["Si", 0.8333, 0.5, 0.4322], ["Si", 0.0, 0.8333, 0.4322], ["Si", 0.0, 0.3333, 0.4322], ["C", 1.0, 0.5, 0.4186], ["C", 0.1667, 0.8333, 0.4186], ["C", 0.0, 0.0, 0.4186], ["C", 0.1667, 0.3333, 0.4186], ["C", 0.3333, 0.6667, 0.4186], ["C", 0.3333, 0.1667, 0.4186], ["C", 0.5, 0.5, 0.4186], ["C", 0.6667, 0.8333, 0.4186], ["C", 0.5, 1.0, 0.4186], ["C", 0.6667, 0.3333, 0.4186], ["C", 0.8333, 0.6667, 0.4186], ["C", 0.8333, 0.1667, 0.4186], ["Si", 1.0, 0.5, 0.3773], ["Si", 0.1667, 0.8333, 0.3773], ["Si", 0.0, 0.0, 0.3773], ["Si", 0.1667, 0.3333, 0.3773], ["Si", 0.3333, 0.6667, 0.3773], ["Si", 0.3333, 0.1667, 0.3773], ["Si", 0.5, 0.5, 0.3773], ["Si", 0.6667, 0.8333, 0.3773], ["Si", 0.5, 1.0, 0.3773], ["Si", 0.6667, 0.3333, 0.3773], ["Si", 0.8333, 0.6667, 0.3773], ["Si", 0.8333, 0.1667, 0.3773], ["C", 0.1667, 0.6667, 0.3636], ["C", 0.3333, 0.0, 0.3636], ["C", 0.1667, 0.1667, 0.3636], ["C", 0.3333, 0.5, 0.3636], ["C", 0.5, 0.8333, 0.3636], ["C", 0.5, 0.3333, 0.3636], ["C", 0.6667, 0.6667, 0.3636], ["C", 0.8333, 0.0, 0.3636], ["C", 0.6667, 0.1667, 0.3636], ["C", 0.8333, 0.5, 0.3636], ["C", 0.0, 0.8333, 0.3636], ["C", 0.0, 0.3333, 0.3636], ["H", 0.1667, 0.6667, 0.3403], ["H", 0.3333, 0.0, 0.3403], ["H", 0.1667, 0.1667, 0.3403], ["H", 0.3333, 0.5, 0.3403], ["H", 0.5, 0.8333, 0.3403], ["H", 0.5, 0.3333, 0.3403], ["H", 0.6667, 0.6667, 0.3403], ["H", 0.8333, 0.0, 0.3403], ["H", 0.6667, 0.1667, 0.3403], ["H", 0.8333, 0.5, 0.3403], ["H", 0.0, 0.8333, 0.3403], ["H", 0.0, 0.3333, 0.3403], ["Si", 0.0029, 0.4996, 0.9987], ["Si", 0.1705, 0.8357, 0.9992], ["Si", 0.0024, 0.0047, 0.9988], ["Si", 0.1689, 0.3358, 0.0003], ["Si", 0.3335, 0.6675, 0.0], ["Si", 0.3356, 0.1661, 0.0008], ["Si", 0.498, 0.4959, 0.9993], ["Si", 0.6661, 0.8334, 0.9992], ["Si", 0.5003, 0.9998, 0.0004], ["Si", 0.6632, 0.3296, 0.9976], ["Si", 0.8331, 0.6661, 0.0078], ["Si", 0.8331, 0.1671, 0.9999], ["C", 0.1657, 0.6672, 0.0133], ["C", 0.3336, 0.9991, 0.0141], ["C", 0.1679, 0.1677, 0.0138], ["C", 0.3347, 0.501, 0.0138], ["C", 0.501, 0.8329, 0.0139], ["C", 0.5016, 0.3332, 0.0137], ["C", 0.6657, 0.6661, 0.0134], ["C", 0.8339, 0.9995, 0.0129], ["C", 0.6675, 0.1678, 0.0136], ["C", 0.8336, 0.4981, 0.0124], ["C", 0.0013, 0.8355, 0.0128], ["C", 0.0003, 0.3338, 0.0135], ["Si", 0.1669, 0.6667, 0.0544], ["Si", 0.3337, 0.9994, 0.0548], ["Si", 0.1666, 0.1672, 0.0546], ["Si", 0.3333, 0.4996, 0.0546], ["Si", 0.5003, 0.8336, 0.0546], ["Si", 0.4999, 0.3327, 0.0544], ["Si", 0.6656, 0.6666, 0.0554], ["Si", 0.8333, 0.0003, 0.0543], ["Si", 0.6663, 0.1668, 0.0544], ["Si", 0.8332, 0.4986, 0.055], ["Si", 0.0008, 0.8344, 0.0553], ["Si", 0.0003, 0.3335, 0.0545], ["C", 0.1667, 0.5, 0.0684], ["C", 0.3333, 0.8333, 0.0684], ["C", 0.1667, 1.0, 0.0684], ["C", 0.3333, 0.3333, 0.0684], ["C", 0.5, 0.6667, 0.0684], ["C", 0.5, 0.1667, 0.0684], ["C", 0.6667, 0.5, 0.0684], ["C", 0.8333, 0.8333, 0.0684], ["C", 0.6667, 1.0, 0.0684], ["C", 0.8333, 0.3333, 0.0684], ["C", 0.0, 0.6667, 0.0684], ["C", 0.0, 0.1667, 0.0684], ["Si", 0.1667, 0.5, 0.1096], ["Si", 0.3333, 0.8333, 0.1096], ["Si", 0.1667, 1.0, 0.1096], ["Si", 0.3333, 0.3333, 0.1096], ["Si", 0.5, 0.6667, 0.1096], ["Si", 0.5, 0.1667, 0.1096], ["Si", 0.6667, 0.5, 0.1096], ["Si", 0.8333, 0.8333, 0.1096], ["Si", 0.6667, 1.0, 0.1096], ["Si", 0.8333, 0.3333, 0.1096], ["Si", 0.0, 0.6667, 0.1096], ["Si", 0.0, 0.1667, 0.1096], ["C", 0.1667, 0.6667, 0.1234], ["C", 0.3333, 0.0, 0.1234], ["C", 0.1667, 0.1667, 0.1234], ["C", 0.3333, 0.5, 0.1234], ["C", 0.5, 0.8333, 0.1234], ["C", 0.5, 0.3333, 0.1234], ["C", 0.6667, 0.6667, 0.1234], ["C", 0.8333, 0.0, 0.1234], ["C", 0.6667, 0.1667, 0.1234], ["C", 0.8333, 0.5, 0.1234], ["C", 0.0, 0.8333, 0.1234], ["C", 0.0, 0.3333, 0.1234], ["Si", 0.1667, 0.6667, 0.1645], ["Si", 0.3333, 0.0, 0.1645], ["Si", 0.1667, 0.1667, 0.1645], ["Si", 0.3333, 0.5, 0.1645], ["Si", 0.5, 0.8333, 0.1645], ["Si", 0.5, 0.3333, 0.1645], ["Si", 0.6667, 0.6667, 0.1645], ["Si", 0.8333, 0.0, 0.1645], ["Si", 0.6667, 0.1667, 0.1645], ["Si", 0.8333, 0.5, 0.1645], ["Si", 0.0, 0.8333, 0.1645], ["Si", 0.0, 0.3333, 0.1645], ["C", 1.0, 0.5, 0.178], ["C", 0.1667, 0.8333, 0.178], ["C", 0.0, 0.0, 0.178], ["C", 0.1667, 0.3333, 0.178], ["C", 0.3333, 0.6667, 0.178], ["C", 0.3333, 0.1667, 0.178], ["C", 0.5, 0.5, 0.178], ["C", 0.6667, 0.8333, 0.178], ["C", 0.5, 1.0, 0.178], ["C", 0.6667, 0.3333, 0.178], ["C", 0.8333, 0.6667, 0.178], ["C", 0.8333, 0.1667, 0.178], ["Si", 1.0, 0.5, 0.2193], ["Si", 0.1667, 0.8333, 0.2193], ["Si", 0.0, 0.0, 0.2193], ["Si", 0.1667, 0.3333, 0.2193], ["Si", 0.3333, 0.6667, 0.2193], ["Si", 0.3333, 0.1667, 0.2193], ["Si", 0.5, 0.5, 0.2193], ["Si", 0.6667, 0.8333, 0.2193], ["Si", 0.5, 1.0, 0.2193], ["Si", 0.6667, 0.3333, 0.2193], ["Si", 0.8333, 0.6667, 0.2193], ["Si", 0.8333, 0.1667, 0.2193], ["C", 0.1667, 0.6667, 0.233], ["C", 0.3333, 0.0, 0.233], ["C", 0.1667, 0.1667, 0.233], ["C", 0.3333, 0.5, 0.233], ["C", 0.5, 0.8333, 0.233], ["C", 0.5, 0.3333, 0.233], ["C", 0.6667, 0.6667, 0.233], ["C", 0.8333, 0.0, 0.233], ["C", 0.6667, 0.1667, 0.233], ["C", 0.8333, 0.5, 0.233], ["C", 0.0, 0.8333, 0.233], ["C", 0.0, 0.3333, 0.233], ["H", 0.1667, 0.6667, 0.2563], ["H", 0.3333, 0.0, 0.2563], ["H", 0.1667, 0.1667, 0.2563], ["H", 0.3333, 0.5, 0.2563], ["H", 0.5, 0.8333, 0.2563], ["H", 0.5, 0.3333, 0.2563], ["H", 0.6667, 0.6667, 0.2563], ["H", 0.8333, 0.0, 0.2563], ["H", 0.6667, 0.1667, 0.2563], ["H", 0.8333, 0.5, 0.2563], ["H", 0.0, 0.8333, 0.2563], ["H", 0.0, 0.3333, 0.2563], ["O", 0.7788, 0.3231, 0.7498], ["La", 0.2897, 0.3073, 0.6661], ["O", 0.2746, 0.9138, 0.8866], ["O", 0.5912, 0.9614, 0.784], ["Mg", 0.6833, 0.0785, 0.6588], ["O", 0.0832, 0.0536, 0.7966], ["O", 0.8438, 0.0264, 0.8513], ["O", 0.0619, 0.3015, 0.6857], ["O", 0.5142, 0.9971, 0.6322], ["O", 0.5892, 0.9808, 0.9084], ["O", 0.819, 0.654, 0.6319], ["O", 0.5047, 0.4001, 0.7811], ["O", 0.9696, 0.4856, 0.6322], ["Mg", 0.0101, 0.8536, 0.9392], ["La", 0.854, 0.0554, 0.798], ["Mg", 0.6098, 0.8014, 0.7652], ["O", 0.4252, 0.0979, 0.7434], ["O", 0.1152, 0.8084, 0.7554], ["La", 0.7249, 0.1655, 0.8685], ["O", 0.3549, 0.1731, 0.6325], ["O", 0.3442, 0.7972, 0.6916], ["La", 0.044, 0.8123, 0.8042], ["O", 0.5039, 0.4879, 0.6347], ["O", 0.004, 0.0213, 0.6325], ["La", 0.5288, 0.1685, 0.7904], ["O", 0.6055, 0.7544, 0.7246], ["Mg", 0.426, 0.8405, 0.8847], ["O", 0.5148, 0.9851, 0.8483], ["O", 0.2268, 0.289, 0.7464], ["O", 0.8344, 0.1654, 0.9643], ["O", 0.667, 0.3326, 0.9625], ["La", 0.5246, 0.7356, 0.6703], ["O", 0.6314, 0.44, 0.7083], ["Mg", 0.1941, 0.1903, 0.946], ["La", 0.4471, 0.779, 0.8183], ["O", 0.4015, 0.6475, 0.772], ["O", 0.7853, 0.9996, 0.6804], ["Mg", 0.7987, 0.9164, 0.7162], ["Mg", 0.6703, 0.0026, 0.9462], ["La", 0.0069, 0.2993, 0.7345], ["O", 0.5057, 0.0018, 0.9653], ["O", 0.7404, 0.2814, 0.8205], ["O", 0.888, 0.4364, 0.8738], ["La", 0.7212, 0.4369, 0.6604], ["La", 0.2486, 0.3005, 0.7992], ["O", 0.1647, 0.3332, 0.9646], ["Mg", 0.6077, 0.2458, 0.7222], ["La", 0.4625, 0.4922, 0.7357], ["O", 0.3259, 0.6685, 0.965], ["La", 0.0671, 0.1239, 0.8772], ["O", 0.2234, 0.3552, 0.8511], ["O", 0.15, 0.3281, 0.6315], ["O", 0.9955, 0.6772, 0.9206], ["O", 0.8289, 0.1802, 0.6307], ["La", 0.3071, 0.7709, 0.7415], ["O", 0.6329, 0.5777, 0.9029], ["O", 0.8986, 0.0481, 0.7478], ["La", 0.4547, 0.3634, 0.8688], ["O", 0.099, 0.5573, 0.7271], ["Mg", 0.9582, 0.1523, 0.6557], ["O", 0.3349, 0.1627, 0.9657], ["O", 0.4889, 0.7092, 0.8651], ["Mg", 0.163, 0.6729, 0.942], ["Mg", 0.8213, 0.5019, 0.84], ["O", 0.3648, 0.5174, 0.6916], ["O", 0.0121, 0.2816, 0.9037], ["O", 0.5036, 0.503, 0.9644], ["Mg", 0.339, 0.9938, 0.8475], ["O", 0.8621, 0.5642, 0.7948], ["La", 0.48, 0.6427, 0.931], ["O", 0.9296, 0.5938, 0.6835], ["O", 0.9446, 0.7229, 0.8504], ["O", 0.7151, 0.7725, 0.7984], ["O", 0.1645, 0.8382, 0.9637], ["O", 0.648, 0.5251, 0.8412], ["Mg", 0.0609, 0.7921, 0.8852], ["O", 0.6712, 0.8325, 0.6314], ["La", 0.7672, 0.4735, 0.9203], ["Mg", 0.8747, 0.3843, 0.7884], ["O", 0.9662, 0.9033, 0.8999], ["O", 0.0046, 0.4937, 0.9629], ["O", 0.3306, 0.6608, 0.6339], ["O", 0.9239, 0.8294, 0.714], ["O", 0.3684, 0.1761, 0.8315], ["La", 0.1263, 0.4876, 0.8741], ["O", 0.5849, 0.2642, 0.8939], ["O", 0.6611, 0.8294, 0.9635], ["O", 0.6143, 0.1897, 0.681], ["O", 0.2756, 0.205, 0.9073], ["La", 0.9723, 0.8375, 0.6645], ["O", 0.0175, 0.0082, 0.9633], ["O", 0.015, 0.3115, 0.7896], ["O", 0.1929, 0.0611, 0.688], ["La", 0.1375, 0.0323, 0.7377], ["Mg", 0.9986, 0.3212, 0.9449], ["La", 0.3625, 0.0042, 0.6684], ["O", 0.2572, 0.8302, 0.8188], ["La", 0.4222, 0.0882, 0.9259], ["O", 0.271, 0.6509, 0.9076], ["Mg", 0.6687, 0.5661, 0.7998], ["La", 0.8988, 0.6008, 0.7325], ["O", 0.1661, 0.838, 0.6348], ["La", 0.1354, 0.5502, 0.6707], ["La", 0.7386, 0.7591, 0.8646]]}, "definitions": "The barrier for holes is the channel's valence edge less the insulator's, and that for electrons is the insulator's conduction edge less the channel's. By our own rule, the glass's valence edge passes over one filled level for every 20 anions, which in oxides usually puts it 0.2 to 0.7 eV under the highest, and with nitrogen can put it further. Its conduction edge passes over up to as many empty levels that are spread over fewer than ten atoms.", "run_times": ["r²SCAN and HSE06 on the channel's crystal (8 atoms): 8 s on 16 vCPUs (Intel Xeon).", "melt, quench and vibrations of the glass with PET-MAD, 6 runs (99 atoms): 1,630 to 2,164 s each on 4 vCPUs (AMD EPYC).", "r²SCAN relaxation of the glass in the DFT code, 6 runs (99 atoms): 138 to 864 s each on 16 vCPUs (AMD EPYC, Intel Xeon).", "levels of the glass in the DFT code, once with HSE06 and twice with dielectric-dependent PBE0, 6 runs (99 atoms): 284 to 482 s each on 16 vCPUs (AMD EPYC, Intel Xeon).", "melt and quench of the insulator on the channel with PET-MAD, 10 runs (272 atoms): 748 to 1,595 s each on 16 vCPUs (AMD EPYC, Intel Xeon).", "r²SCAN relaxation of the stack in the DFT code, 10 runs (368 atoms): 247 to 835 s each on 16 vCPUs (AMD EPYC, Intel Xeon)."]}